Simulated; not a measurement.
{"formula": "VSbO2Br", "space_group": "P2_1/m", "property": "band gap", "method": {"name": "HSE06, without phonons or spin–orbit coupling, but for the values that name the coupling", "program": "dft", "known_error": "In our tests on seven magnetic oxides of Ti or V, HSE06's gap was 0.9 to 2.2 eV wider than the measured one."}, "notes": ["Whether the gap is direct is judged in the zone of the magnetic cell, which is twice as large as the crystal's primitive cell and folds its bands.", "Excitations within a partly filled d shell can absorb light far below this gap.", "That is with the moments along c, and is only an estimate, since a magnet's band edges may be other states in the two methods.", "The remaining notes are on the crystal's structure and ground state.", "r²SCAN+U can choose the wrong magnetic order, or give one to a crystal that really has none."], "structure": {"cell": {"a": 6.276, "b": 3.657, "c": 8.122, "beta": 106.79}, "sites": [["V", "2e", 0.1912, 0.25, 0.4747], ["Sb", "2e", 0.1551, 0.25, 0.8933], ["O", "2e", 0.982, 0.25, 0.6398], ["O", "2e", 1.0006, 0.25, 0.1015], ["Br", "2e", 0.5362, 0.25, 0.3235]], "relaxed_in": "r²SCAN+U (U = 1 eV on V)", "starting_structure": "a calculated one from the Open Quantum Materials Database"}, "values": {"band_gap_eV": 2.99, "gap_type": "indirect, but nearly direct", "least_direct_gap_eV": 3.01, "band_gap_with_spin_orbit_eV": 2.97, "sizes_of_the_largest_moments_within_atomic_spheres_μB": {"V": 2.26}}, "ground_state": {"method": "r²SCAN+U", "program": "dft", "energy_above_hull_meV_per_atom": 196, "band_gap_eV": 2.3, "band_gap_with_spin_orbit_eV": 2.28, "magnetic_order": "antiferromagnetic"}, "notes_on_the_results": {"notes": ["The gap with spin–orbit coupling is HSE06's, less the 0.02 eV that the coupling takes from the gap in r²SCAN+U on this structure."]}, "run_times": {"this_property": ["HSE06 single point with band energies (20 atoms, 30 k-points, bands at 8 k-points, spin-polarised): 80 s on 16 vCPUs (Intel Xeon)."]}}